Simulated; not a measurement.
{"film": "amorphous In–Zn oxide (In:Zn = 5:1)", "defect": "none", "method": "Plane-wave PAW DFT in VASP 6.6.1, with the potentials In_d, Ga_d_GW, Zn, O and H, at 450 eV, in a periodic amorphous cell of about 72 metal atoms, made self-consistent at the one k-point (¼, ¼, ¼). Each run begins with a rough one in PBEsol, which in a charged cell gives a BRMIX warning, as it starts from neutral atoms. Every run is a single point at a structure that r²SCAN relaxed in our DFT code, in a cell that a learned potential had quenched. The O K edge is the absorption of X-rays by one O's 1s electron, in the dipole approximation, as the mean of three polarisations. The cell is made self-consistent, without spin, with a whole 1s electron or half of one taken from that O and from the cell, in the meta-GGA r²SCAN or LAK. With that density held, the empty levels are found at four special k-points. A line's energy is its level, plus the cost in total energy of the whole hole in the same functional, plus one constant for each method, which puts crystalline ZnO's highest peak at 537.6 eV, the median of seven published spectra, which span 1.1 eV. Lines are Gaussians, 1 eV wide at half height, and there are no vibrations or excitations of a second electron. Everything is for 528 to 548 eV. The edge is where the cross-section first reaches 0.25 Mb, the mean energy is weighted by it, and a peak is a maximum that stands out by 3% of the highest. An initial-state shift is the depth of r²SCAN's 1s level with no hole, less the mean in the perfect cell. The O were drawn at random. In, Ga and Zn count as bonded to O within 2.65, 2.35 and 2.5 Å, and to H within 2.45, 2.2 and 2.25, and H to O within 1.3.", "film's_making": "The film is modelled by 7 cubic, periodic and stoichiometric cells of 174 atoms, with no surface and no hydrogen of their own. A learned potential cooled each from a melt, at 30 K/ps from 1,900 to 700 K, at no pressure. Most compositions were cooled more slowly, but those like this one then tend to crystallise. 1 more of this film's cells was dropped for beginning to crystallise. r²SCAN relaxed the cells to zero pressure, though a cube keeps a shear stress of about 1 GPa, and aged them: it put a vacancy (neutral, and +2) or a proton at each O, or a hydride beside each metal atom, relaxed, undid that and relaxed again, and kept any form that was over 0.04 eV lower with no O–O or metal–metal bond. A wider search can still find lower ones. A sputtered or ALD film isn't made so, and its structure may differ.", "known_errors": "At three sites in r²SCAN with a whole hole, a 3×3×3 mesh in place of the four k-points changed the cross-section by 1% on average, and moved the edge and peaks by at most 0.1 eV, though a faint peak can come or go. No larger cell was tried, and no second code has repeated a spectrum.", "lab_check": "Six measured peaks of crystalline β-Ga₂O₃, In₂O₃ and Mg(OH)₂ were compared with our nearest ones. On the scale that we had fixed beforehand, from the highest peaks of ZnO and MgO, r²SCAN's with a whole hole were 1.0 eV off on average, or 30% of the peaks' spacing, which misses our bar of 15%. That matched different peaks of MgO, so after seeing the spectra we set the scale here on ZnO alone. On it the miss is 0.5 eV (15%) with a whole hole in either functional, which is no fresh test. Half a hole does as well on the oxides, but gives no separate first peak in the hydroxide. The heights weren't checked, and we found no measured spectrum of a film like these or of a defect.", "series": "O K edges: perfect cells of amorphous In–Zn oxide (In:Zn = 5:1)", "cell": {"name": "cell 3", "atoms": "In60 Zn12 O102", "side_Å": 13.24, "film's_density_g/cm³": 6.63}, "atoms": [{"O": "atom 100", "neighbours_(and_how_many_O_each_metal_has)": "Zn at 1.96 Å (4 O), In at 2.11 Å (5 O), In at 2.19 Å (6 O), In at 2.22 Å (6 O)", "initial-state_shift_in_r²SCAN_eV": 0.01, "cross-section_in_Mb_at_every_0.5_eV_from_528_eV": {"r²SCAN, whole hole": "0.00 0.00 0.00 0.00 0.01 0.03 0.07 0.13 0.25 0.40 0.64 0.92 1.08 1.10 0.96 0.74 0.71 0.76 0.76 0.70 0.67 0.71 0.69 0.61 0.55 0.50 0.50 0.50 0.47 0.48 0.48 0.40 0.30 0.25 0.24 0.25 0.24 0.24 0.27 0.32 0.32"}, "peaks_in_eV_(and_Mb)": {"r²SCAN, whole hole": "534.3 (1.11), 536.7 (0.77), 538.6 (0.71)", "r²SCAN, half a hole": "534.3 (1.19), 536.5 (0.94), 538.5 (0.96)", "LAK, whole hole": "534.3 (1.11), 538.6 (0.68)"}, "edge_eV": {"r²SCAN, whole hole": 532.02, "r²SCAN, half a hole": 532.0, "LAK, whole hole": 532.03}, "mean_energy_eV": {"r²SCAN, whole hole": 538.29, "r²SCAN, half a hole": 538.51, "LAK, whole hole": 538.26}}, {"O": "atom 126", "neighbours_(and_how_many_O_each_metal_has)": "In at 2.10 Å (5 O), In at 2.14 Å (5 O), In at 2.20 Å (5 O), In at 2.55 Å (7 O)", "initial-state_shift_in_r²SCAN_eV": 0.16, "cross-section_in_Mb_at_every_0.5_eV_from_528_eV": {"r²SCAN, whole hole": "0.00 0.00 0.00 0.00 0.01 0.04 0.09 0.22 0.50 0.88 1.11 1.08 0.84 0.60 0.47 0.55 0.70 0.77 0.79 0.86 0.85 0.75 0.67 0.58 0.49 0.42 0.38 0.37 0.33 0.30 0.28 0.26 0.26 0.25 0.23 0.25 0.27 0.27 0.28 0.30 0.33"}, "peaks_in_eV_(and_Mb)": {"r²SCAN, whole hole": "533.2 (1.13), 537.7 (0.87)", "r²SCAN, half a hole": "533.3 (1.20), 537.9 (1.09)", "LAK, whole hole": "533.1 (1.10), 537.7 (0.83)"}, "edge_eV": {"r²SCAN, whole hole": 531.57, "r²SCAN, half a hole": 531.39, "LAK, whole hole": 531.55}, "mean_energy_eV": {"r²SCAN, whole hole": 537.85, "r²SCAN, half a hole": 537.97, "LAK, whole hole": 537.84}}, {"O": "atom 149", "neighbours_(and_how_many_O_each_metal_has)": "In at 2.06 Å (5 O), In at 2.10 Å (5 O), In at 2.15 Å (6 O)", "initial-state_shift_in_r²SCAN_eV": -0.1, "cross-section_in_Mb_at_every_0.5_eV_from_528_eV": {"r²SCAN, whole hole": "0.00 0.00 0.00 0.01 0.04 0.10 0.25 0.48 0.70 0.82 0.82 0.74 0.65 0.58 0.52 0.46 0.46 0.53 0.58 0.70 0.77 0.71 0.65 0.62 0.60 0.62 0.68 0.69 0.60 0.48 0.36 0.31 0.32 0.31 0.27 0.25 0.25 0.25 0.26 0.27 0.29"}, "peaks_in_eV_(and_Mb)": {"r²SCAN, whole hole": "532.7 (0.83), 537.9 (0.77), 541.3 (0.69)", "r²SCAN, half a hole": "533.1 (0.88), 537.8 (0.83), 541.1 (0.88)", "LAK, whole hole": "532.7 (0.80), 537.9 (0.74), 541.3 (0.67)"}, "edge_eV": {"r²SCAN, whole hole": 531.0, "r²SCAN, half a hole": 530.77, "LAK, whole hole": 530.99}, "mean_energy_eV": {"r²SCAN, whole hole": 538.18, "r²SCAN, half a hole": 538.32, "LAK, whole hole": 538.17}}, {"O": "atom 140", "neighbours_(and_how_many_O_each_metal_has)": "Zn at 2.09 Å (4 O), In at 2.11 Å (5 O), Zn at 2.15 Å (5 O), In at 2.17 Å (6 O)", "initial-state_shift_in_r²SCAN_eV": -0.17, "cross-section_in_Mb_at_every_0.5_eV_from_528_eV": {"r²SCAN, whole hole": "0.00 0.00 0.00 0.00 0.02 0.05 0.12 0.25 0.46 0.67 0.73 0.81 0.92 0.84 0.71 0.77 0.92 0.98 0.94 0.79 0.66 0.58 0.53 0.52 0.52 0.48 0.45 0.44 0.43 0.36 0.28 0.25 0.24 0.23 0.25 0.27 0.29 0.31 0.35 0.36 0.36"}, "peaks_in_eV_(and_Mb)": {"r²SCAN, whole hole": "534.0 (0.93), 536.5 (0.98)", "r²SCAN, half a hole": "533.9 (0.96), 536.7 (1.23), 539.7 (0.75)", "LAK, whole hole": "534.1 (0.91), 536.2 (0.94)"}, "edge_eV": {"r²SCAN, whole hole": 531.51, "r²SCAN, half a hole": 531.37, "LAK, whole hole": 531.46}, "mean_energy_eV": {"r²SCAN, whole hole": 538.05, "r²SCAN, half a hole": 538.22, "LAK, whole hole": 538.03}}, {"O": "atom 131", "neighbours_(and_how_many_O_each_metal_has)": "In at 2.05 Å (5 O), In at 2.06 Å (5 O), In at 2.13 Å (6 O)", "initial-state_shift_in_r²SCAN_eV": -0.37, "cross-section_in_Mb_at_every_0.5_eV_from_528_eV": {"r²SCAN, whole hole": "0.00 0.00 0.00 0.01 0.04 0.11 0.25 0.42 0.58 0.78 0.93 0.84 0.64 0.61 0.69 0.68 0.63 0.61 0.57 0.55 0.54 0.55 0.53 0.50 0.46 0.43 0.44 0.42 0.38 0.37 0.37 0.40 0.44 0.46 0.49 0.56 0.58 0.51 0.43 0.38 0.35"}, "peaks_in_eV_(and_Mb)": {"r²SCAN, whole hole": "533.1 (0.93), 535.2 (0.70), 545.8 (0.58)", "r²SCAN, half a hole": "533.0 (1.01), 535.4 (0.83), 545.5 (0.67)", "LAK, whole hole": "533.1 (0.91), 534.9 (0.70), 545.8 (0.57)"}, "edge_eV": {"r²SCAN, whole hole": 531.01, "r²SCAN, half a hole": 530.83, "LAK, whole hole": 530.96}, "mean_energy_eV": {"r²SCAN, whole hole": 538.64, "r²SCAN, half a hole": 538.65, "LAK, whole hole": 538.6}}, {"O": "atom 159", "neighbours_(and_how_many_O_each_metal_has)": "In at 2.06 Å (6 O), In at 2.07 Å (6 O), In at 2.20 Å (6 O)", "initial-state_shift_in_r²SCAN_eV": -0.52, "cross-section_in_Mb_at_every_0.5_eV_from_528_eV": {"r²SCAN, whole hole": "0.00 0.00 0.00 0.01 0.02 0.06 0.14 0.29 0.57 0.86 1.01 0.91 0.66 0.49 0.48 0.57 0.71 0.76 0.73 0.71 0.65 0.59 0.58 0.57 0.53 0.53 0.53 0.48 0.45 0.40 0.35 0.32 0.31 0.30 0.29 0.29 0.31 0.34 0.36 0.36 0.35"}, "peaks_in_eV_(and_Mb)": {"r²SCAN, whole hole": "533.1 (1.01), 536.4 (0.76)", "r²SCAN, half a hole": "533.2 (1.07), 536.6 (0.87)", "LAK, whole hole": "533.1 (0.96), 536.3 (0.73)"}, "edge_eV": {"r²SCAN, whole hole": 531.41, "r²SCAN, half a hole": 531.26, "LAK, whole hole": 531.32}, "mean_energy_eV": {"r²SCAN, whole hole": 538.27, "r²SCAN, half a hole": 538.34, "LAK, whole hole": 538.25}}, {"O": "atom 125", "neighbours_(and_how_many_O_each_metal_has)": "In at 2.11 Å (5 O), In at 2.16 Å (6 O), In at 2.31 Å (6 O), In at 2.36 Å (6 O)", "initial-state_shift_in_r²SCAN_eV": 0.0, "cross-section_in_Mb_at_every_0.5_eV_from_528_eV": {"r²SCAN, whole hole": "0.00 0.00 0.00 0.00 0.01 0.04 0.12 0.28 0.59 0.88 0.98 0.98 0.99 0.88 0.58 0.40 0.46 0.58 0.66 0.74 0.78 0.79 0.74 0.59 0.46 0.40 0.38 0.36 0.36 0.32 0.30 0.32 0.33 0.31 0.29 0.28 0.29 0.32 0.37 0.38 0.36"}, "peaks_in_eV_(and_Mb)": {"r²SCAN, whole hole": "533.8 (0.99), 538.4 (0.80), 543.9 (0.33)", "r²SCAN, half a hole": "533.8 (1.19), 538.4 (1.03)", "LAK, whole hole": "533.8 (0.95), 538.2 (0.76), 543.9 (0.33)"}, "edge_eV": {"r²SCAN, whole hole": 531.43, "r²SCAN, half a hole": 531.24, "LAK, whole hole": 531.36}, "mean_energy_eV": {"r²SCAN, whole hole": 538.06, "r²SCAN, half a hole": 538.11, "LAK, whole hole": 538.04}}, {"O": "atom 113", "neighbours_(and_how_many_O_each_metal_has)": "Zn at 2.00 Å (4 O), In at 2.14 Å (5 O), In at 2.19 Å (5 O), In at 2.23 Å (7 O)", "initial-state_shift_in_r²SCAN_eV": -0.12, "cross-section_in_Mb_at_every_0.5_eV_from_528_eV": {"r²SCAN, whole hole": "0.00 0.00 0.00 0.00 0.01 0.03 0.08 0.19 0.34 0.61 0.92 1.07 1.04 0.84 0.66 0.64 0.69 0.65 0.65 0.65 0.74 0.82 0.72 0.61 0.54 0.50 0.50 0.44 0.35 0.31 0.28 0.26 0.29 0.33 0.34 0.37 0.39 0.42 0.41 0.38 0.35"}, "peaks_in_eV_(and_Mb)": {"r²SCAN, whole hole": "533.6 (1.08), 536.0 (0.69), 538.4 (0.82), 546.7 (0.42)", "r²SCAN, half a hole": "533.6 (1.10), 535.9 (0.90), 538.5 (1.00), 546.4 (0.48)", "LAK, whole hole": "533.7 (1.07), 538.4 (0.79), 546.7 (0.41)"}, "edge_eV": {"r²SCAN, whole hole": 531.72, "r²SCAN, half a hole": 531.68, "LAK, whole hole": 531.69}, "mean_energy_eV": {"r²SCAN, whole hole": 538.39, "r²SCAN, half a hole": 538.51, "LAK, whole hole": 538.35}}], "mean_spectrum_of_those_atoms": {"cross-section_in_Mb_at_every_0.5_eV_from_528_eV": {"r²SCAN, whole hole": "0.00 0.00 0.00 0.00 0.02 0.06 0.14 0.28 0.50 0.74 0.89 0.92 0.85 0.74 0.64 0.60 0.66 0.71 0.71 0.71 0.71 0.69 0.64 0.57 0.52 0.49 0.48 0.46 0.42 0.38 0.34 0.32 0.31 0.30 0.30 0.32 0.33 0.33 0.34 0.34 0.34", "r²SCAN, half a hole": "0.00 0.00 0.01 0.02 0.05 0.10 0.19 0.32 0.51 0.73 0.91 0.99 0.94 0.81 0.70 0.71 0.79 0.84 0.83 0.84 0.87 0.87 0.82 0.74 0.67 0.65 0.62 0.57 0.52 0.45 0.41 0.39 0.37 0.35 0.36 0.37 0.37 0.38 0.38 0.37 0.37", "LAK, whole hole": "0.00 0.00 0.00 0.01 0.02 0.07 0.15 0.30 0.51 0.72 0.86 0.89 0.84 0.75 0.65 0.61 0.65 0.67 0.67 0.68 0.67 0.66 0.60 0.54 0.49 0.47 0.47 0.45 0.41 0.37 0.33 0.31 0.31 0.30 0.30 0.31 0.32 0.33 0.34 0.34 0.33"}, "peaks_in_eV_(and_Mb)": {"r²SCAN, whole hole": "533.3 (0.92), 537.5 (0.71)", "r²SCAN, half a hole": "533.5 (0.99), 538.2 (0.88)", "LAK, whole hole": "533.4 (0.90), 537.7 (0.68)"}, "edge_eV": {"r²SCAN, whole hole": 531.4, "r²SCAN, half a hole": 531.26, "LAK, whole hole": 531.36}, "mean_energy_eV": {"r²SCAN, whole hole": 538.22, "r²SCAN, half a hole": 538.33, "LAK, whole hole": 538.19}}, "run_times": ["r²SCAN ground state, with core levels and field gradients, in VASP (174 atoms): 604 s on 16 vCPUs (AMD EPYC).", "r²SCAN single point with a core hole, and its absorption at that density, in VASP, 8 runs (174 atoms): 1,360 to 2,903 s each on 16 vCPUs (AMD EPYC, Intel Xeon).", "r²SCAN single point with half a core hole, and its absorption at that density, in VASP, 8 runs (174 atoms): 1,761 to 2,904 s each on 16 vCPUs (AMD EPYC, Intel Xeon).", "LAK single point with a core hole, and its absorption at that density, in VASP, 8 runs (174 atoms): 1,638 to 2,586 s each on 16 vCPUs (AMD EPYC, Intel Xeon).", "LAK ground state, with core levels and field gradients, in VASP (174 atoms): 675 s on 16 vCPUs (Intel Xeon)."]}